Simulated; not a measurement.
{"formula": "CoAu8", "space_group": "I4/mmm", "property": "Bader charges", "method": {"name": "r²SCAN, with Bader's analysis of the density", "program": "our DFT code", "known_error": "In our tests on over 100 crystals, our DFT code's and VASP's mean charges of an element differed by 0.01 e in the median, and by about 0.3 e at most, in perchlorates, where our DFT code's match a calculation with all the electrons."}, "notes": ["A Bader charge is not an oxidation state: in a salt it's usually smaller, and in an alloy it also counts how the atoms share the space.", "Our own script averages the atoms' charges, and gives any maximum of the density on a bond between two like atoms of a non-metal or metalloid to those atoms.", "Electrons between the atoms, as in an electride, count as an atom's unless the density has a maximum there.", "The values leave out spin–orbit coupling.", "The remaining notes are on the crystal's structure and ground state.", "r²SCAN puts the magnetic metals Cr, Fe and Co too low in energy beside many of their compounds, so one that has been made can seem unstable, most of all where that element is among its competing phases.", "A non-collinear magnetic order, of which none was calculated, may be lower.", "r²SCAN can give a metal moments that are too large, or that the real one lacks, and can choose the wrong order."], "structure": {"cell": {"a": 8.707, "c": 4.042}, "sites": [["Co", "2a", 0, 0, 0], ["Au", "8h", 0.3381, 0.3381, 0], ["Au", "8i", 0.3293, 0, 0]], "relaxed_in": "r²SCAN", "starting_structure": "a calculated one from the Alexandria database"}, "values": {"mean_charges_e": {"Co": 0.66, "Au": -0.08}, "mean_basin_volumes_Å3": {"Co": 11.4, "Au": 17.7}}, "ground_state": {"method": "r²SCAN", "program": "our DFT code", "energy_above_hull_meV_per_atom": 52, "magnetic_order": "antiferromagnetic"}, "run_times": {"this_property": ["Our DFT code, r²SCAN single point with Bader charges (36 atoms, 192 k-points, spin-polarised): 8.0 min on 16 vCPUs (Intel Xeon)."]}}